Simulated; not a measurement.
{"formula": "NaNb6O15F", "space_group": "Amm2", "property": "surface energy and band edges", "of": {"face": "(0 3 1)", "terminations": ["O, with O at 0.37 Å, NbF (out of Nb2OF) at 0.83 Å, O at 1.06 Å, Nb at 1.15 Å, O at 1.28 Å, NbO (out of NbO2) at 1.57 Å and NbO at 2.01 Å beneath it as cut", "O, with Nb at 0.09 Å, O (out of NbO2) at 0.18 Å, NbO (out of Nb2OF) at 0.92 Å, O at 1.25 Å and O at 1.94 Å beneath it as cut"]}, "method": {"name": "r²SCAN on a slab", "program": "dft"}, "notes": ["The cut isn't flat, but goes round some atoms.", "The cut breaks 9.1 Nb–O (1.97 to 2.22 Å) and 4.5 Na–O (2.70 to 2.73 Å) bonds per nm², for the two new faces together.", "The slab's two sides differ, so its energy and stress are their means, and any pair of numbers is in the order of the terminations.", "The slab is bare and stoichiometric. A learned potential (PET-OMat) chose its cut.", "The remaining notes are on the crystal's structure and ground state.", "The gap in r²SCAN is typically 20 to 30% too narrow, by our tests."], "caution": "Some of these results are doubtful; see the notes after them.", "values": {"mean_surface_energy_J_per_m2": null, "ionisation_energy_eV": null, "electron_affinity_eV": null}, "structure": {"cell": {"a": 3.891, "b": 10.347, "c": 14.726}, "sites": [["Na", "2a", 0, 0, 0], ["Nb", "2b", 0.5, 0, 0.1862], ["Nb", "2b", 0.5, 0, 0.4052], ["Nb", "4e", 0.5, 0.1794, 0.8471], ["Nb", "4e", 0.5, 0.1836, 0.593], ["O", "2a", 0, 0, 0.1822], ["O", "2b", 0.5, 0, 0.5417], ["O", "2b", 0.5, 0, 0.8917], ["O", "4d", 0, 0.1759, 0.5888], ["O", "4d", 0, 0.1767, 0.8647], ["O", "4e", 0.5, 0.1187, 0.2954], ["O", "4e", 0.5, 0.1325, 0.0906], ["O", "4e", 0.5, 0.1497, 0.7214], ["O", "4e", 0.5, 0.187, 0.4485], ["F", "2a", 0, 0, 0.4048]], "relaxed_in": "r²SCAN", "starting_structure": "a calculated one from the Materials Project", "slab": {"atoms": 138, "thickness_A": 20.1, "surface_cell": {"a": 3.89, "b": 22.69, "gamma": 90.0}}}, "ground_state": {"method": "r²SCAN", "program": "dft", "energy_above_hull_meV_per_atom": 54, "magnetic_order": "none"}, "notes_on_the_results": {"notes": ["As cut, the slab has an electric field inside, from a polar cut or from charge that passes between its sides, and it wasn't relaxed. Another termination of this face needn't have one. Such a field tilts a slab's levels, and makes its energy depend on its thickness. So its figures are unreliable, and none is given as a value."], "on_the_method": {"known_error": "None applies, since it gives no value."}}, "run_times": {"this_property": ["The learned potential PET-OMat, first guess at the structure, which DFT may not use (23 atoms): 8 s on 4 vCPUs (AMD EPYC).", "The learned potential PET-OMat, screening and relaxations of candidate slabs, 5 runs (at most 128 atoms): from 2.0 min (1 face) to 12 min (12 faces) on 16 vCPUs, summing to 24 min.", "r²SCAN single point, 33 runs: from 14 s (46 atoms, 30 k-points) to 14 min (138 atoms, 42 k-points, cell with vacuum) on 16 vCPUs, summing to 2.0 h.", "r²SCAN single point, 8 runs: from 34 s (23 atoms, 48 k-points) to 66 s (46 atoms, 3×3×3 k-mesh) on 4 vCPUs (Intel Xeon), summing to 6.0 min.", "r²SCAN relaxation in a fixed cell, 4 runs (cell with vacuum): from 61 s (46 atoms, 10 k-points, 8 steps) to 3.6 min (115 atoms, 5 k-points, 12 steps) on 16 vCPUs (Intel Xeon), summing to 7.2 min.", "r²SCAN single point with band energies, 2 runs (12 k-points, bands at 21 k-points, cell with vacuum): 88 s (69 atoms) and 5.0 min (115 atoms) on 16 vCPUs (Intel Xeon).", "r²SCAN single point with band energies, 2 runs (23 atoms, bands at 1 k-point): 18 s (32 k-points) and 28 s (54 k-points) on 4 vCPUs (Intel Xeon).", "HSE06 single point with band energies (23 atoms, 54 k-points, bands at 2 k-points): 71 s on 16 vCPUs (Intel Xeon).", "HSE06 single point (46 atoms, 4 k-points, cell with vacuum): 91 s on 16 vCPUs (Intel Xeon).", "Together these used 43 vCPU-hours.", "These runs were for 11 cuts of its faces together."]}}